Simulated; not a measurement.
{"material": "amorphous Ge₁₀Se₅₄Te₃₆", "family": "selector and phase-change alloys", "design": {"base": "Se", "second": "Ge", "second_percent": 10, "third": "Te", "third_percent": 36, "fourth": null, "fourth_percent": 0}, "nominal_atomic_percent": {"Ge": 10.0, "Se": 54.0, "Te": 36.0}, "method": "One cell of this glass, which learned potentials quenched from the melt and DFT then relaxed. One cell's values scatter about the glass's. The melts were cooled under a load, which was chosen to bring six trial glasses near their measured densities. So fast a quench leaves more disorder than a real glass has, and the composition may really crystallise or unmix. VASP then calculated the cells in r²SCAN+rVV10 at one k-point, without spin. A cell counts as relaxed if no force is over 0.15 eV/Å. A learned potential proposes how the ions follow a strain or a field, and directions in which it slides are pinned. That can leave one cell's modulus a fifth too high. The moduli are Voigt's averages, an upper bound. Neighbours are counted within 0.4 Å of the sum of their covalent radii but not across four-membered rings, and their means are over the atoms. The mean bond length averages each kind of bond's median. The formation energy is from the elements' crystals and molecules, whose runs had their own cutoff and k-meshes, with no correction. The electrons' responses are plain r²SCAN's. The spectrum is of independent electrons on a finer mesh, with the empty bands raised by HSE06's shift. Tauc's line is fitted where α is 100,000 to 400,000 per cm. The index is at 1550 nm, from that spectrum alone. The index leaves out the defects' absorption, below the Tauc gap or under 0.25 eV in r²SCAN. A nearly gapless cell's index can be a fifth from the others'.", "check_against_measurements": {"summary": "Against measurements on chalcogenide films and glasses, this method's mean error, and its root-mean-square error in a change, were: density 3% low and 4% (32 cases, and 1 with no value); Young's modulus 14% low and 20% (32 cases); index 7% high and 11% (18 cases); dielectric constant κ 4% high and 24% (8 cases, and 2 with no value); Tauc gap 22% low and 29% (27 cases). Over amorphous materials of all sorts, they were 1% high and 2% for 50 bond lengths, and 1% high and 13% for 53 coordination numbers. Between like materials the Tauc gap did no better than predicting no change. There were too few cases to judge dielectric constant κ. No formation energy or thermal conductivity was compared.", "properties": {"density": {"bar": "met", "least_change_taken_as_resolved": "10%"}, "Young's modulus": {"bar": "missed, with an error in a change of 20%, against a bar of 13% and 44% for predicting no change", "least_change_taken_as_resolved": "22%"}, "refractive index": {"bar": "missed, with an error in a change of 11%, against a bar of 3.5% and 22% for predicting no change", "least_change_taken_as_resolved": "13%"}, "mean bond length": {"bar": "missed, with an error in a change of 2.7% among films, against a bar of 2% and 22% for predicting no change", "least_change_taken_as_resolved": "4%"}, "mean coordination number": {"bar": "missed, with an error in a change of 13% (15% among films), against a bar of 10% and 69% for predicting no change", "least_change_taken_as_resolved": "17%"}}, "failed": {"Tauc gap, between like materials": "an error in a change of 29%, against a bar of 9% and 24% for predicting no change"}}, "atoms_in_the_cell": {"Ge": 10, "Se": 54, "Te": 36}, "density_g_per_cm3": 4.911, "youngs_modulus_gpa": 15.175, "mean_coordination": 2.3, "mean_bond_length_angstrom": 2.547, "formation_energy_ev_per_atom": 0.016, "static_dielectric_constant": 19.104, "refractive_index": 3.594, "tauc_gap_ev": 0.834, "bulk_modulus_gpa": 12.223, "shear_modulus_gpa": 5.868, "electronic_dielectric_constant": 11.629, "hse06_gap_between_levels_at_gamma_ev": 0.707, "failures": [], "structure_from_the_learned_potential": {"cubic_cell_side_angstrom": 14.78, "positions_angstrom": {"Ge": [[2.266, 12.067, 1.255], [11.044, 11.649, 3.142], [14.133, 3.786, 2.176], [8.762, 14.258, 4.731], [3.372, 3.309, 4.632], [2.145, 8.452, 0.759], [2.126, 4.992, 1.518], [0.541, 2.284, 5.329], [13.799, 13.54, 1.11], [2.937, 14.385, 8.612]], "Se": [[10.042, 2.861, 13.398], [7.071, 0.244, 3.231], [14.564, 8.466, 0.458], [10.928, 13.944, 3.804], [8.973, 1.389, 6.175], [14.448, 1.056, 7.156], [9.014, 2.332, 11.386], [14.616, 8.484, 6.797], [6.404, 7.482, 14.356], [11.027, 5.391, 2.522], [12.196, 4.203, 0.863], [0.899, 11.57, 3.189], [1.188, 8.448, 11.465], [12.537, 10.627, 4.701], [12.727, 0.729, 0.326], [8.038, 12.28, 5.922], [0.905, 13.239, 14.478], [5.574, 3.091, 5.533], [2.003, 7.69, 6.225], [3.283, 10.341, 14.671], [3.103, 1.455, 12.085], [4.183, 13.32, 1.883], [8.108, 6.555, 11.202], [0.331, 5.874, 2.782], [3.125, 1.943, 8.306], [4.075, 4.626, 2.797], [3.201, 7.866, 2.825], [1.119, 2.948, 0.83], [12.409, 11.571, 1.106], [11.098, 1.052, 7.056], [9.099, 12.333, 11.331], [9.015, 13.643, 0.199], [5.118, 13.469, 8.565], [11.5, 11.655, 6.655], [9.31, 5.449, 5.512], [2.857, 9.245, 4.679], [6.729, 2.443, 8.872], [13.362, 2.475, 3.993], [2.343, 1.226, 4.185], [3.823, 0.216, 13.919], [1.745, 13.09, 6.976], [5.724, 0.731, 5.127], [10.277, 8.702, 0.858], [2.927, 6.416, 14.537], [14.716, 13.715, 3.297], [5.56, 9.314, 6.762], [7.323, 4.035, 1.372], [9.077, 10.492, 2.736], [6.76, 9.659, 8.66], [5.497, 2.684, 0.772], [3.408, 3.713, 12.872], [1.577, 14.054, 10.551], [3.589, 7.901, 9.608], [1.63, 4.313, 5.913]], "Te": [[10.538, 12.198, 13.581], [7.991, 5.862, 7.639], [4.572, 5.596, 9.108], [1.578, 11.475, 10.731], [5.3, 11.208, 2.859], [6.397, 0.671, 14.153], [14.016, 5.002, 11.85], [12.225, 10.187, 8.601], [11.655, 9.24, 12.021], [10.097, 8.28, 8.298], [12.493, 1.338, 10.964], [5.179, 9.595, 10.75], [11.412, 7.153, 13.716], [5.538, 12.257, 5.428], [6.644, 12.377, 11.989], [10.489, 5.789, 9.593], [2.0, 4.773, 11.049], [6.589, 7.498, 3.637], [7.913, 5.4, 13.944], [7.968, 9.481, 14.066], [12.803, 4.956, 7.95], [14.204, 1.362, 13.054], [5.479, 6.567, 6.163], [6.761, 3.674, 11.068], [14.379, 6.847, 9.818], [12.894, 6.804, 5.882], [9.133, 7.881, 4.52], [12.722, 13.55, 9.879], [10.27, 14.033, 8.78], [9.146, 1.481, 0.642], [0.752, 2.47, 9.093], [14.568, 9.865, 13.073], [8.765, 9.034, 11.309], [2.323, 10.858, 8.034], [12.077, 7.71, 2.602], [6.39, 0.069, 10.294]]}}, "structure_relaxed_by_dft": {"cubic_cell_side_angstrom": 14.799, "positions_angstrom": {"Ge": [[2.263, 12.162, 1.307], [11.062, 11.67, 3.091], [14.086, 3.899, 2.149], [8.772, 14.22, 4.727], [3.46, 3.274, 4.438], [2.11, 8.488, 0.867], [2.058, 5.105, 1.471], [0.629, 2.277, 5.193], [13.768, 13.596, 1.135], [2.937, 14.253, 8.669]], "Se": [[10.131, 2.917, 13.338], [7.106, 0.143, 3.163], [14.532, 8.43, 0.637], [10.993, 13.919, 3.887], [8.929, 1.321, 6.206], [14.539, 1.003, 6.988], [9.12, 2.465, 11.29], [14.774, 8.433, 6.888], [6.34, 7.411, 14.284], [10.833, 5.096, 2.666], [12.116, 4.356, 0.852], [0.89, 11.609, 3.216], [1.079, 8.483, 11.734], [12.446, 10.426, 4.604], [12.658, 0.727, 0.318], [8.006, 12.266, 5.94], [0.907, 13.385, 14.568], [5.698, 3.042, 5.283], [2.162, 7.72, 6.265], [3.188, 10.378, 14.746], [2.948, 1.434, 12.201], [4.256, 13.331, 1.865], [8.084, 6.561, 11.157], [0.31, 5.942, 2.866], [3.196, 1.772, 8.26], [4.069, 4.687, 2.642], [3.252, 7.909, 2.899], [1.022, 3.104, 0.737], [12.436, 11.561, 1.085], [11.174, 1.111, 6.85], [9.213, 12.414, 11.277], [9.074, 13.6, 0.189], [5.157, 13.404, 8.499], [11.548, 11.567, 6.643], [9.381, 5.796, 5.477], [2.876, 9.339, 4.717], [6.726, 2.482, 8.891], [13.393, 2.552, 3.968], [2.399, 1.211, 3.968], [3.873, 0.146, 13.924], [1.649, 12.926, 7.12], [5.729, 0.715, 5.031], [10.087, 8.504, 0.731], [2.864, 6.519, 14.52], [14.632, 13.709, 3.363], [5.513, 9.341, 6.89], [7.284, 3.931, 1.367], [8.996, 10.632, 2.714], [6.753, 9.781, 8.733], [5.461, 2.575, 0.703], [3.401, 3.714, 12.918], [1.694, 13.998, 10.693], [3.542, 7.995, 9.784], [1.799, 4.245, 5.846]], "Te": [[10.556, 12.15, 13.536], [8.041, 6.003, 7.599], [4.61, 5.847, 9.035], [1.491, 11.401, 10.932], [5.314, 11.152, 2.806], [6.482, 0.599, 14.107], [13.999, 4.985, 11.969], [12.454, 10.193, 8.565], [11.606, 9.28, 12.08], [10.27, 8.371, 8.271], [12.568, 1.35, 10.921], [5.244, 9.758, 10.897], [11.404, 7.126, 13.753], [5.538, 12.213, 5.361], [6.732, 12.314, 11.903], [10.557, 5.922, 9.556], [1.912, 4.686, 11.125], [6.698, 7.813, 3.517], [7.875, 5.32, 14.037], [7.938, 9.409, 14.092], [12.927, 4.933, 8.119], [14.227, 1.291, 13.044], [5.459, 6.63, 6.361], [6.781, 3.659, 11.123], [14.359, 6.983, 10.064], [13.128, 6.665, 5.984], [9.145, 8.375, 4.533], [12.799, 13.579, 9.847], [10.428, 14.102, 8.608], [9.183, 1.434, 0.506], [0.818, 2.402, 8.93], [14.464, 9.925, 13.34], [8.786, 9.011, 11.314], [2.29, 10.76, 8.289], [11.608, 7.578, 3.031], [6.408, 0.037, 10.186]]}}, "run_times": ["melt and quench on a learned NEP in LAMMPS, and an anneal on PET-MAD-S 1.6, 6 runs (100 atoms): 1,155 to 1,234 s each on 4 vCPUs (AMD EPYC).", "r²SCAN+rVV10 relaxation in VASP, 6 runs (100 atoms): 1,006 to 2,901 s each on 16 vCPUs (AMD EPYC, Intel Xeon).", "r²SCAN response to a field in VASP, 3 runs (100 atoms): 2,985 to 3,894 s each on 16 vCPUs (AMD EPYC).", "r²SCAN+rVV10 force constants in VASP, 3 runs (100 atoms): 829 to 1,130 s each on 16 vCPUs (AMD EPYC).", "r²SCAN+rVV10 elastic constants in VASP, 6 runs (100 atoms): 1,029 to 2,978 s each on 16 vCPUs (AMD EPYC, Intel Xeon).", "HSE06 levels in VASP, 4 runs (100 atoms): 256 to 391 s each on 16 vCPUs (AMD EPYC).", "r²SCAN optical spectrum in VASP, 4 runs (100 atoms): 498 to 1,191 s each on 16 vCPUs (AMD EPYC, Intel Xeon).", "r²SCAN response to a field in VASP, with no result: 193 s on 16 vCPUs (AMD EPYC)."]}